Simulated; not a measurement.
{"material": "amorphous Al₅₀Hf₂₉Sc₂₁ oxide", "nominal_atomic_percent": {"Al": 18.9, "Hf": 10.96, "O": 62.19, "Sc": 7.94}, "how_its_cells_were_made": "The learned potential PET-MAD-S 1.6 cooled 6 melts of about 100 atoms (starting temperature 4100 to 4500 K) at 90 to 98 K/ps, with its pressure corrected to DFT's, to 45% of their starting temperature, and then to 300 K in a few ps. VASP, in r²SCAN+rVV10 without spin, then relaxed each glass's atoms and volume at 0 K. Springs kept the hot anions from pairing. So fast a quench leaves more disorder than a real glass has, and the composition may really crystallise or unmix.", "cell": "Number 6 of 6. One cell's values scatter about the glass's.", "atoms_in_the_cell": {"Al": 20, "Hf": 11, "O": 64, "Sc": 8}, "structure": {"method": "A learned potential's quench, last relaxed in r²SCAN+rVV10 by our DFT code.", "cubic_cell_side_angstrom": 10.605, "positions_angstrom": {"Al": [[9.92, 1.64, 4.35], [1.47, 0.33, 2.71], [2.25, 10.13, 7.06], [8.63, 4.65, 1.78], [3.22, 8.99, 4.27], [0.84, 6.78, 4.21], [1.3, 4.83, 1.72], [6.1, 8.75, 0.07], [5.17, 0.44, 8.97], [6.22, 3.25, 8.25], [8.6, 4.6, 4.94], [8.92, 9.1, 4.87], [6.42, 5.71, 10.48], [0.48, 4.96, 6.6], [7.54, 1.96, 0.01], [6.22, 8.99, 3.09], [10.0, 10.43, 9.07], [8.6, 7.23, 3.05], [3.84, 6.54, 10.51], [0.18, 2.04, 7.62]], "Hf": [[7.07, 1.94, 3.07], [8.65, 4.6, 8.4], [9.21, 9.96, 1.58], [1.77, 4.78, 9.27], [5.16, 0.27, 5.5], [3.31, 2.6, 7.13], [2.36, 1.69, 10.37], [6.06, 6.82, 5.14], [9.11, 7.53, 10.17], [7.13, 8.42, 7.7], [1.53, 7.93, 8.86]], "O": [[8.92, 0.67, 0.0], [2.55, 5.41, 0.53], [4.38, 5.73, 5.16], [1.27, 3.47, 0.18], [8.08, 9.24, 3.24], [7.77, 3.14, 1.5], [5.55, 7.21, 10.09], [6.49, 1.07, 1.21], [5.82, 0.22, 3.47], [3.29, 6.11, 8.83], [6.28, 1.81, 9.26], [8.55, 2.89, 4.36], [2.39, 4.08, 2.91], [0.8, 9.61, 8.01], [6.33, 1.9, 5.24], [7.77, 8.82, 0.52], [6.06, 9.57, 9.12], [6.92, 5.04, 5.28], [5.01, 3.64, 7.13], [5.61, 3.36, 3.12], [4.4, 0.8, 7.44], [9.36, 0.97, 7.81], [0.37, 9.57, 2.61], [9.3, 5.16, 6.48], [5.0, 8.72, 4.48], [8.84, 9.01, 8.65], [6.71, 10.3, 6.63], [1.18, 6.48, 2.5], [1.79, 1.25, 7.19], [8.8, 3.15, 9.86], [2.99, 8.56, 7.58], [9.89, 7.7, 4.35], [10.28, 4.13, 1.78], [0.56, 1.38, 9.38], [2.65, 7.98, 10.6], [1.0, 1.57, 3.82], [1.09, 0.99, 1.16], [8.68, 5.47, 3.35], [5.48, 7.36, 7.01], [5.3, 9.06, 1.57], [3.62, 2.48, 5.11], [5.0, 5.29, 0.8], [10.59, 9.12, 10.43], [6.76, 7.25, 3.24], [2.15, 4.16, 6.66], [3.08, 3.15, 9.09], [9.24, 0.18, 5.19], [7.72, 3.19, 7.32], [9.6, 7.67, 1.63], [0.27, 6.45, 9.86], [0.67, 5.15, 4.83], [1.23, 6.4, 7.44], [3.59, 2.11, 1.37], [2.25, 7.66, 4.83], [8.03, 5.85, 0.6], [3.11, 10.24, 5.5], [6.65, 4.57, 9.22], [3.89, 0.32, 10.17], [7.75, 8.1, 5.8], [0.13, 3.92, 8.19], [10.54, 2.59, 5.88], [9.11, 1.1, 2.67], [8.04, 6.63, 8.64], [2.98, 10.0, 2.81]], "Sc": [[4.11, 3.92, 1.92], [3.41, 6.68, 6.78], [1.08, 8.09, 1.38], [4.6, 0.38, 1.64], [10.19, 2.38, 0.58], [5.29, 3.8, 5.09], [8.03, 1.33, 6.45], [1.75, 3.31, 4.63]]}}, "density": {"method": "The volume that VASP's r²SCAN+rVV10 gave after the learned potential's quench.", "known_error": "It was 4% from the measured density (root mean square) in 45 oxide glasses and dense films.", "g_per_cm3": 5.41}, "thermal_conductivity": {"method": "Calculated by the harmonic theory of Allen and Feldman, in r²SCAN+rVV10 without spin, by our plane-wave PAW DFT code. That relaxed the cell's atoms again at its volume, to 0.003 eV/Å, and found its force constants by perturbation theory, at 500 eV and Γ. They were interpolated to 4×4×4 wavevectors, with the long-ranged forces of the Born charges. A mode's diffusivity sums its couplings to the others by the heat flux, and we gave that sum's delta function a Gaussian's standard deviation of 1.3 meV, which is four spacings of the lower half of the modes. The modes have Bose–Einstein statistics, and the structure is frozen at every temperature. Anharmonicity, the long free paths of sound waves, any electrons' heat and a film's interfaces are left out.", "known_error": "It usually reads low, and it failed its check on films. For about 55 bulk oxide glasses at room temperature, it gave a median 0.8 of the measured value, and 0.65 to 1.1 for eight in ten. About a quarter of those were measured as diffusivities, which we multiplied by our own heat capacities. For 19 oxide and nitride films the median was 0.8 too, but that range was 0.5 to 1.6, and it predicted the changes between one laboratory's films no better than assuming none. In–Zn and In–Ga–Zn oxides read 0.45 to 0.75, and no oxide of Hf or Zr could be checked. Other temperatures are nearly unchecked, and the cold values can be much lower still, as Si₃N₄'s was at 100 K.", "at_300_k_w_per_m_k": 1.04, "along_x_y_and_z_at_300_k_w_per_m_k": [1.08, 1.07, 0.964], "by_temperature_w_per_m_k": {"100 K": 0.412, "150 K": 0.638, "200 K": 0.813, "250 K": 0.943, "300 K": 1.04, "400 K": 1.16, "500 K": 1.22, "600 K": 1.26}}, "dielectric_response": {"method": "Perturbation theory in r²SCAN+rVV10 by our DFT code, on a shifted 2×2×2 mesh, with the ions' part from the harmonic modes at Γ. One soft mode can dominate that part in a cell.", "known_error": "These weren't themselves checked against measurements. In 356 oxide cells both constants were a median 2% above those of a method in VASP, whose static constant erred by about 25% against measured oxides. That one was 1.6 to 1.8 times too high for five of nine films with much La or Zr, and only 0.4 to 0.6 of the four highest measured constants, those of Nb₂O₅, SrTa₂O₆, LaLuO₃ and a bismuth borate.", "electronic_dielectric_constant": 3.58, "static_dielectric_constant": 15.1, "mean_born_charges_e": {"Al": 2.91, "Hf": 4.61, "O": -2.16, "Sc": 3.66}}, "run_times": ["r²SCAN+rVV10 relaxation, perturbation theory with a field and Allen–Feldman sums in our DFT code (103 atoms): 574 s on 16 vCPUs (AMD EPYC)."]}